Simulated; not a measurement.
{"formula": "Mn3Rh4Sn", "space_group": "I4/mmm", "property": "plasma frequency and Fermi velocity", "method": {"name": "r²SCAN", "program": "The DFT code and BoltzTraP2 26.3.1", "known_error": "In our tests on 28 metals, its plasma frequencies missed the measured ones by 13% in the median and were mostly too high, most of all in the magnets Fe and FeSn, at 1.7 and 2.6 times the measured."}, "notes": ["BoltzTraP2 interpolated the bands from 1066 irreducible k-points. The sums over the Fermi surface are at 300 K, without spin–orbit coupling. The plasma frequency is Drude's, unscreened. All electrons are taken to have one mean free path λ, which isn't calculated. Correlations that make electrons heavier are left out.", "These are the figures of the magnetic order that is given, and can change much with that order.", "The remaining notes are on the crystal's structure and ground state.", "r²SCAN can give a metal moments that are too large, or that the real one lacks, and can choose the wrong order.", "r²SCAN's large moments on Mn made several metals' volumes over 5% too large in our tests."], "structure": {"cell": {"a": 4.357, "c": 12.341}, "sites": [["Mn", "2a", 0, 0, 0], ["Mn", "4e", 0, 0, 0.2482], ["Rh", "8g", 0, 0.5, 0.1275], ["Sn", "2b", 0, 0, 0.5]], "relaxed_in": "r²SCAN", "starting_structure": "a calculated one from the Alexandria database"}, "values": {"plasma_frequency_eV": 4.09, "rms_fermi_velocity_1e5_m_per_s": 4.52, "resistivity_times_mean_free_path_1e-16_ohm_m2": 15.8, "lowest_plasma_frequency_eV": 3.97, "highest_plasma_frequency_eV": 4.15, "resistivity_times_mean_free_path_along_best_axis_1e-16_ohm_m2": 15.7, "resistivity_times_mean_free_path_along_worst_axis_1e-16_ohm_m2": 16.1, "spin_polarisation_of_current_percent": 20}, "ground_state": {"method": "r²SCAN", "program": "dft", "energy_above_hull_meV_per_atom": 0, "magnetic_order": "ferromagnetic"}, "notes_on_the_results": {"notes": ["The plasma frequency is 4.15 eV in the ab plane and 3.97 along c, with a root mean square of 4.09.", "The resistivity times λ is 15.7 × 10⁻¹⁶ Ω m² in the ab plane and 16.1 along c, with a harmonic mean of 15.8.", "The mean plasma frequency is 3.17 eV for the majority spin and 2.59 eV for the minority spin, which add in squares. In these sums the two spins have 0.32 and 0.14 states per eV and atom, with root-mean-square velocities of 4.18 and 5.25 × 10⁵ m/s. With one relaxation time, the current's spin polarisation is 20%, in favour of the majority spin."]}, "run_times": {"this_property": ["r²SCAN single point with band energies, 9 runs (8 atoms, 800 k-points, spin-polarised): from 14 s (bands at 87 k-points) to 27 s (bands at 320 k-points) on 16 vCPUs (AMD EPYC), summing to 3.2 min.", "BoltzTraP2, band interpolation and Boltzmann transport, 4 runs (8 atoms, 15 bands): from 12 s (444 irreducible k-points) to 18 s (1,066 irreducible k-points) on 4 vCPUs (AMD EPYC), summing to 58 s.", "Together these used 55 vCPU-minutes."]}}